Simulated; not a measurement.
{"formula": "Ba2Zn2Sb2O", "space_group": "P6_3/mmc", "property": "refractive index and optical absorption", "method": {"name": "r²SCAN+rVV10 by independent particles, moved to HSE06's gap, without excitons, local fields, phonons or spin–orbit coupling", "program": "dft", "known_error": "In our tests on 54 crystals with direct gaps over 1.2 eV, it missed the refractive index measured below the gap by 3% on average, while Abbe numbers were about a quarter too high, and absorption near the edge was often only half the measured."}, "notes": ["If p, d or f levels of Sb form a band edge, spin–orbit coupling mixes them, which can shrink the spread between polarisations.", "The onsets share the error of HSE06's gap. In our tests on 150 semiconductors to which it gave 1 to 4 eV, HSE06 missed the measured gap by 0.3 eV on average, and was up to about 1 eV too narrow in ionic ones.", "The remaining notes are on the crystal's structure and ground state.", "The gap of an oxide of Zn, Cd, In or tetravalent Sn in r²SCAN+rVV10 is often half the real one.", "With spin–orbit coupling a gap in r²SCAN+rVV10 is usually too narrow, so it needn't be nearer the real one than the gap without."], "caution": "Some of these results are doubtful; see the notes after them.", "values": {"refractive_index_at_long_wavelengths": 3.14, "electronic_permittivity": 9.87, "refractive_index_at_589_nm": 3.91, "refractive_index_at_589_nm_by_polarisation": {"across c": 4.24, "along c": 3.15}, "birefringence_at_long_wavelengths": 0.635, "birefringence_at_589_nm": 1.085, "abbe_number": null, "onset_of_direct_absorption_at_1_per_μm_eV": 1.39, "onset_above_band_gap_eV": 0.34, "onset_of_direct_absorption_at_10_per_μm_eV": 2.25, "direct_absorption_at_589_nm_per_μm": 7.0, "efficiency_of_an_ideal_solar_cell_0.5_μm_thick_by_direct_absorption_percent": 22.6}, "structure": {"cell": {"a": 4.578, "c": 20.086}, "sites": [["Ba", "2a", 0, 0, 0], ["Ba", "2b", 0, 0, 0.25], ["Zn", "4f", "1/3", "2/3", 0.1493], ["Sb", "4f", "1/3", "2/3", 0.6134], ["O", "2c", "1/3", "2/3", 0.25]], "relaxed_in": "r²SCAN+rVV10", "starting_structure": "a calculated one from the Open Quantum Materials Database"}, "ground_state": {"method": "r²SCAN+rVV10", "program": "dft", "energy_above_hull_meV_per_atom": 0, "magnetic_order": "none"}, "notes_on_the_results": {"notes": ["Every transition is moved up by 0.36 eV, which makes the least direct gap 1.38 eV, as in HSE06. The band gap in HSE06 is 1.05 eV, and without phonons nothing is absorbed between the two.", "The transition across r²SCAN+rVV10's least direct gap, at Γ, is allowed: its Kane energy 2|p|²/m is 9.83 eV, as a mean over polarisations (15 across c and 0.00 along c). That is summed over the 2 transitions within about 0.03 eV of the lowest.", "Some polarisation reaches 1 per μm at 1.38 eV, and at 2.12 eV all of them do, a spread of 0.73 eV. By axis, it is first reached at 1.38 eV across c and 2.12 eV along c.", "Up to 8 eV, the mean ε₂, smoothed, has peaks of 15 at 3.3 eV and 12 at 4.7 eV.", "Light of 589 nm lies above the direct gap, so the index there is the real part of a complex one, which we haven't tested and which can change fast with the wavelength. The mean index rises by 0.3823 from 656 to 486 nm, for an Abbe number of 7.6, which doesn't count, since the crystal absorbs at or near those wavelengths.", "Sunlight (AM1.5G) offers 45.5 mA/cm² above the band gap of 1.05 eV, of which a film 500 nm thick on a mirror, with no reflection at its front, absorbs 32.5 by direct transitions. With only the radiative loss of a perfect absorber with that gap, a film's efficiency would be 22.6%. With so indirect a gap a real film also absorbs with a phonon's help, as silicon does, and could be far more efficient.", "Spin–orbit coupling, which is left out, narrows the least direct gap by 0.22 eV, and may move the onsets by as much. The absorption at 589 nm could then be much stronger."]}, "run_times": {"this_property": ["HSE06 single point (14 atoms, 72 k-points): 25 s on 16 vCPUs (AMD EPYC).", "r²SCAN+rVV10 single point with independent-particle optics, 2 runs (14 atoms, 128 k-points): 63 s (1 k-point for the optics, 42 empty bands) and 20 min (86 empty bands) on 4 vCPUs (AMD EPYC).", "Together these used 91 vCPU-minutes."]}}